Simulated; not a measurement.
{"formula": "Ba3Pd4Bi4", "space_group": "Pmmm", "property": "plasma frequency and Fermi velocity", "method": {"name": "r²SCAN+rVV10", "program": "The DFT code and BoltzTraP2 26.3.1", "known_error": "In our tests on 28 metals, its plasma frequencies missed the measured ones by 13% in the median and were mostly too high, most of all in the magnets Fe and FeSn, at 1.7 and 2.6 times the measured."}, "notes": ["BoltzTraP2 interpolated the bands from 800 irreducible k-points. The sums over the Fermi surface are at 300 K, without spin–orbit coupling. The plasma frequency is Drude's, unscreened. All electrons are taken to have one mean free path λ, which isn't calculated. Correlations that make electrons heavier are left out."], "structure": {"cell": {"a": 4.725, "b": 4.845, "c": 13.869}, "sites": [["Ba", "1a", 0, 0, 0], ["Ba", "2r", 0, 0.5, 0.3079], ["Pd", "1c", 0, 0, 0.5], ["Pd", "1h", 0.5, 0.5, 0.5], ["Pd", "2s", 0.5, 0, 0.1908], ["Bi", "2s", 0.5, 0, 0.3875], ["Bi", "2t", 0.5, 0.5, 0.1106]], "relaxed_in": "r²SCAN+rVV10", "starting_structure": "a calculated one from the Open Quantum Materials Database"}, "values": {"plasma_frequency_eV": 3.2, "rms_fermi_velocity_1e5_m_per_s": 6.13, "resistivity_times_mean_free_path_1e-16_ohm_m2": 30.9, "lowest_plasma_frequency_eV": 2.91, "highest_plasma_frequency_eV": 3.47, "resistivity_times_mean_free_path_along_best_axis_1e-16_ohm_m2": 29.7, "resistivity_times_mean_free_path_along_worst_axis_1e-16_ohm_m2": 31.8}, "ground_state": {"method": "r²SCAN+rVV10", "program": "dft", "energy_above_hull_meV_per_atom": 32, "magnetic_order": "none"}, "notes_on_the_results": {"notes": ["The plasma frequency is 3.47 eV along c, 3.20 along b and 2.91 along a, with a root mean square of 3.20. On their own k-mesh, these sums have 0.30 states per eV and atom at the Fermi level.", "The resistivity times λ is 29.7 × 10⁻¹⁶ Ω m² along c, 31.5 along b and 31.8 along a, with a harmonic mean of 30.9.", "The remaining notes are on the crystal's structure and ground state.", "Another structure of this formula, one from Alexandria in space group Immm, lies 19 meV per atom below the crystal."]}, "run_times": {"this_property": ["r²SCAN+rVV10 single point with band energies, 7 runs (11 atoms, 168 k-points): from 14 s (bands at 54 k-points) to 71 s (bands at 800 k-points) on 16 vCPUs (Intel Xeon), summing to 4.2 min.", "BoltzTraP2, band interpolation and Boltzmann transport, 4 runs (11 atoms, 6 bands): from 4 s (54 irreducible k-points) to 6 s (800 irreducible k-points) on 4 vCPUs (Intel Xeon), summing to 20 s.", "Together these used 69 vCPU-minutes."]}}